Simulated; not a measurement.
{"formula": "Rh2Te3", "space_group": "R-3c", "property": "Bader charges", "method": {"name": "r²SCAN, with Bader's analysis of the density", "program": "our DFT code", "known_error": "In our tests on over 100 crystals, our DFT code's and VASP's mean charges of an element differed by 0.01 e in the median, and by about 0.3 e at most, in perchlorates, where our DFT code's match a calculation with all the electrons."}, "notes": ["A Bader charge is not an oxidation state: in a salt it's usually smaller, and in an alloy it also counts how the atoms share the space.", "Our own script averages the atoms' charges, and gives any maximum of the density on a bond between two like atoms of a non-metal or metalloid to those atoms.", "Electrons between the atoms, as in an electride, count as an atom's unless the density has a maximum there.", "The values leave out spin–orbit coupling."], "values": {"mean_charges_e": {"Rh": -0.15, "Te": 0.1}, "mean_basin_volumes_Å3": {"Rh": 18.1, "Te": 26.6}}, "structure": {"cell": {"a": 6.778, "c": 17.481}, "sites": [["Rh", "12c", 0, 0, 0.1489], ["Te", "18e", 0.3021, 0, 0.25]], "relaxed_in": "r²SCAN", "starting_structure": "a calculated one, made by putting other elements into a structure from the Materials Project or the Crystallography Open Database and relaxing it with the learned potential PET-OMat"}, "ground_state": {"method": "r²SCAN", "program": "our DFT code", "energy_above_hull_meV_per_atom": 11, "magnetic_order": "none"}, "notes_on_the_results": {"notes": ["The remaining notes are on the crystal's structure and ground state.", "Another structure of this formula, one built by analogy with a form of Rh₂Se₃, in space group Pbcn, lies 9 meV per atom below the crystal."]}, "run_times": {"this_property": ["Our DFT code, r²SCAN single point with Bader charges (10 atoms, 432 k-points): 33 s on 4 vCPUs (AMD EPYC)."]}}